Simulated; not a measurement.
{"what": "The least recoil energy that knocks O off a surface, as in sputtering and in the ion step of plasma atomic layer etching", "surface": "fluorinated monoclinic ZrO₂(001), with 7.5 bridging F per nm²", "kick": "It's given to the O atom, along the outward normal.", "series": "Other records change the material, its ending, the modifier, its coverage, the kicked atoms or the angle.", "method": "Born–Oppenheimer molecular dynamics in plane-wave PAW DFT, with r²SCAN in VASP, a cutoff of 400 eV and no dipole correction. It has Γ alone, Gaussian smearing of 0.08 eV, whose free energy it follows, and the PAW files F, O and Zr_sv.", "search": "The kicked atoms are given one common velocity, and the rest start still, at 0 K. Velocity Verlet moves them on VASP's forces, with no thermostat and a time step that keeps each move under about 0.1 Å. As bonds stretch, the electrons are solved again from spin-polarised starts, and a lower state is taken. A trial near the threshold then goes back to about where that state became the lower. The energy that it still gains is added to the outward motion of the kicked atoms and their ligands. A trial ends once the leading atom has turned back, or has come clear, with whatever it carries, by 2.5 Å more than the covalent radii's sum and at least 4 Å, or by 0.8 Å less once it's over the whole slab and pulled by under 0.2 eV/Å. One that does neither in 1.6 ps or 700 steps, or that nears the slab's next image, counts as not leaving. One that is clear counts as leaving if it has energy to spare. That is its kinetic energy along the normal, less the binding that remains and the numerical drift of the total energy, of which a hot molecule, or one with atoms that weren't kicked, is charged only its rise's share. The binding comes from the slab and the fragment calculated apart, each neutral and as it stands. Kicks are tried until one that takes it off and one that doesn't lie within 6%. That assumes that a stronger kick never does less, which can fail where the atom runs into others or can take them with it. Where that seemed likely, a weaker kick was tried too.", "limits": "This is one site and one direction, and counts only the first flight. What leaves is taken to be neutral, and the electrons stay in their lowest state that was found. Their total spin is free to change, which a real flight may be too quick for, and would then cost more. There are no vibrations, which would spread the threshold, and no spin–orbit coupling, which would lower it for a heavy open-shell atom. It isn't the ion energy at which sputtering begins, since an ion passes on only part of its energy, and that has to be turned outwards.", "check_against_measurements": "Three thresholds in r²SCAN were checked against electron-beam damage. A threshold's largest part is the energy to free an atom, which was checked by 24 elements' cohesive energies, without zero-point or spin–orbit terms. In r²SCAN those are a mean of 0.36 eV (6%) off, and the differences between elements 0.51 eV (25%), of which 94% have the right sign. The three thresholds meet the marks that were set beforehand, and those differences miss theirs, of 20%. Neither check has a surface of this sort, so it's unchecked.", "slab": "Zr₃₂F₁₆O₅₆, over 107 Å². The slab was cut from the bulk crystal, with 4 trilayers, of which the lowest is held. Water was split on it, at places that were sought with the learned potential PET-MAD and ranked in r²SCAN+rVV10, and each OH was then replaced by F. Its back has the same ending, which is held too. Its lattice is r²SCAN+rVV10's, from our DFT code. Its free atoms were relaxed in r²SCAN in VASP, to a largest force of 0.04 eV/Å.", "threshold_in_r²SCAN": {"eV": 11.9, "between_eV": [11.63, 12.27], "found": "as the middle of those two kicks, to within 2.7%", "the_O_leaves_just_above_it_as": "O", "ratio_to_the_frozen_removal_energy": 1.24}, "the_kicked_atoms": {"about": "In r²SCAN, before the kick. Bonds are judged by distance, up to 1.25 times the covalent radii's sum, but none is counted between a compound's cations, and only one for an H on a non-metal. Bader's charges scatter by about 0.1 e between like atoms.", "kicked_mass_Da": 16.0, "depth_of_the_O_under_the_highest_atom_Å": 1.75, "bonds_to_the_rest_Å": {"O–Zr": [2.05, 2.07, 2.24]}, "Bader_charges_e": {"the_kicked_O": -1.32, "mean_of_the_atoms_that_hold_it": {"Zr": 2.67}}, "the_slab's_gap_on_these_k_points_eV": 4.43}, "frozen_removal_energy": {"about": "The energy to take the kicked atoms far away with every atom frozen, theirs and the slab's, as single points on the r²SCAN structure. The slab and the free atoms are each neutral, and each the lowest that a few starting spins led to. The other methods start from r²SCAN's electronic states, and only rVV10 has long-range dispersion. Nothing relaxes, so it's more than a desorption energy.", "eV": {"r²SCAN": 9.64, "r²SCAN+rVV10": 9.74, "PBEsol": 9.93, "RPBE": 8.91, "HSE06": 9.33}, "the_methods": "agree that it costs energy", "spread_eV": 1.02, "spread_%_of_r²SCAN's": 10.5, "moments_in_r²SCAN_μB": {"free O": 2, "the slab that is left": 0.0}}, "trials_in_r²SCAN": [{"kick_eV": 11.63, "outcome": "the O turned back", "after_fs": 117, "steps_calculated": 67, "highest_rise_Å": 4.42, "gained_by_changes_of_spin_state_eV": 0.07, "drift_of_the_total_energy_%_of_the_kick": 1.1}, {"kick_eV": 12.27, "outcome": "O leaves", "after_fs": 90, "steps_calculated": 63, "highest_rise_Å": 5.17, "kinetic_energy_along_the_normal_eV": 0.61, "binding_that_remains_eV": 0.19, "spare_eV": 0.33, "gained_by_changes_of_spin_state_eV": 0.06, "drift_of_the_total_energy_%_of_the_kick": 0.7}, {"kick_eV": 13.79, "outcome": "O leaves", "after_fs": 63, "steps_calculated": 61, "highest_rise_Å": 5.08, "kinetic_energy_along_the_normal_eV": 2.56, "binding_that_remains_eV": 0.16, "spare_eV": 2.32, "gained_by_changes_of_spin_state_eV": 0.05, "drift_of_the_total_energy_%_of_the_kick": 0.6}], "the_slowest_flight_that_left": {"about": "In r²SCAN, after the kick of 12.27 eV. The rise, the kinetic energy and the pull are along the normal, for the centre of mass of the kicked atoms with any ligands that hung on them, less any that have broken away. Their moment is that within the PAW spheres, which hold only part of it.", "columns": ["fs", "rise_Å", "kinetic_energy_eV", "the_cell's_potential_energy_eV", "pull_back_eV_per_Å", "moment_μB"], "rows": [[4.48, 0.54, 11.47, 0.82, 2.38, 0.0], [9.2, 1.08, 9.87, 2.32, 3.66, 0.0], [13.49, 1.52, 7.94, 4.02, 4.95, 0.0], [19.48, 2.05, 5.34, 6.21, 2.97, 0.65], [26.56, 2.59, 4.07, 7.44, 2.6, 0.91], [33.38, 3.03, 2.97, 8.38, 2.29, 0.99], [43.21, 3.55, 1.91, 9.51, 1.68, 1.14], [55.35, 4.07, 1.23, 10.22, 0.98, 1.27], [67.43, 4.5, 0.89, 10.63, 0.61, 1.35], [84.11, 5.0, 0.66, 10.88, 0.34, 1.39]], "hardest_pull_eV_per_Å": 5.39, "at_a_rise_of_Å": 1.96, "as_O_comes_clear": {"angle_from_the_normal_deg": 22, "kinetic_energy_of_its_sideways_motion_eV": 0.1, "kinetic_energy_of_the_slab_eV": 0.78, "largest_move_of_an_atom_of_the_slab_Å": 0.43}}, "least_energy_of_a_particle_that_could_give_the_kick": {"about": "By the kinematics of one elastic head-on collision, from the r²SCAN threshold. They hold only for one direct hit from behind the atom, as by an electron that has crossed a thin foil, and aren't thresholds for a plasma's ions.", "an_ion_eV": {"He": 18.7, "Ne": 12.1, "Ar": 14.6, "Kr": 22.2, "Xe": 30.9}, "an_electron_keV": 80.8}, "tests_of_the_method": {"The frozen removal energy in r²SCAN on a shifted 2×2 mesh": {"eV": 9.66, "difference_eV": 0.03, "difference_%": 0.3}}, "structure": {"about": "In Å, with atoms counted from 0.", "cell": [[10.255, 0.0, 0.0], [0.0, 10.464, 0.0], [0.0, 0.0, 24.5]], "symbols": ["F", "F", "F", "F", "O", "O", "O", "O", "F", "F", "F", "F", "Zr", "Zr", "Zr", "Zr", "Zr", "Zr", "Zr", "Zr", "O", "O", "O", "O", "O", "O", "O", "O", "O", "O", "O", "O", "O", "O", "O", "O", "Zr", "Zr", "Zr", "Zr", "Zr", "Zr", "Zr", "Zr", "O", "O", "O", "O", "O", "O", "O", "O", "O", "O", "O", "O", "O", "O", "O", "O", "Zr", "Zr", "Zr", "Zr", "Zr", "Zr", "Zr", "Zr", "O", "O", "O", "O", "O", "O", "O", "O", "O", "O", "O", "O", "O", "O", "O", "O", "Zr", "Zr", "Zr", "Zr", "Zr", "Zr", "Zr", "Zr", "F", "F", "F", "F", "O", "O", "O", "O", "F", "F", "F", "F"], "positions": [[4.083, 1.178, 2.0], [9.21, 6.41, 2.0], [9.21, 1.178, 2.001], [4.082, 6.41, 2.001], [9.414, 3.775, 2.249], [4.286, 3.775, 2.25], [4.286, 9.007, 2.25], [9.413, 9.007, 2.25], [1.43, 0.992, 2.605], [1.429, 6.222, 2.605], [6.557, 0.99, 2.606], [6.558, 6.223, 2.606], [3.063, 10.194, 3.159], [3.063, 4.962, 3.159], [8.192, 4.962, 3.159], [8.191, 10.194, 3.16], [0.014, 2.413, 3.381], [0.015, 7.645, 3.381], [5.142, 2.413, 3.381], [5.143, 7.645, 3.382], [1.687, 8.81, 3.772], [6.816, 3.578, 3.772], [1.687, 3.578, 3.772], [6.815, 8.811, 3.773], [3.662, 6.481, 4.479], [3.662, 1.249, 4.48], [8.79, 6.48, 4.48], [8.789, 1.249, 4.48], [9.201, 3.918, 4.792], [4.073, 3.918, 4.792], [4.073, 9.151, 4.793], [9.201, 9.15, 4.793], [0.892, 6.83, 5.277], [0.892, 1.598, 5.277], [6.02, 1.598, 5.277], [6.02, 6.831, 5.277], [2.493, 8.032, 5.703], [2.492, 2.8, 5.703], [7.62, 2.8, 5.703], [7.62, 8.032, 5.703], [4.767, 5.459, 6.133], [4.767, 0.227, 6.133], [9.894, 5.459, 6.133], [9.894, 0.227, 6.133], [1.287, 9.474, 6.499], [6.415, 4.242, 6.499], [1.287, 4.242, 6.499], [6.415, 9.474, 6.499], [3.198, 6.565, 7.087], [8.325, 6.566, 7.088], [3.198, 1.333, 7.087], [8.325, 1.333, 7.088], [3.654, 9.116, 7.393], [8.781, 9.116, 7.393], [3.654, 3.884, 7.393], [8.781, 3.884, 7.393], [5.562, 0.974, 7.988], [0.435, 6.206, 7.988], [0.435, 0.974, 7.988], [5.562, 6.206, 7.988], [2.089, 10.223, 8.351], [2.089, 4.991, 8.351], [7.216, 10.223, 8.351], [7.216, 4.991, 8.351], [4.355, 2.425, 8.781], [4.355, 7.657, 8.781], [9.483, 7.657, 8.781], [9.482, 2.425, 8.781], [5.972, 3.604, 9.192], [0.844, 8.836, 9.192], [5.972, 8.836, 9.192], [0.844, 3.604, 9.192], [2.771, 1.303, 9.704], [7.899, 1.303, 9.704], [7.898, 6.535, 9.705], [2.771, 6.535, 9.704], [3.204, 9.209, 10.0], [3.204, 3.976, 10.0], [8.331, 9.209, 10.0], [8.332, 3.976, 10.0], [5.14, 1.67, 10.741], [0.012, 6.902, 10.74], [0.012, 1.67, 10.74], [5.139, 6.902, 10.74], [6.832, 2.801, 11.103], [6.832, 8.033, 11.103], [1.705, 2.801, 11.103], [1.705, 8.033, 11.104], [3.773, 0.273, 11.347], [3.772, 5.505, 11.347], [8.9, 5.505, 11.347], [8.9, 0.273, 11.347], [5.438, 4.26, 11.848], [5.438, 9.493, 11.847], [0.31, 4.261, 11.847], [0.31, 9.493, 11.848], [2.532, 1.444, 12.265], [7.659, 1.444, 12.265], [7.659, 6.676, 12.265], [2.532, 6.676, 12.265], [7.904, 4.036, 12.487], [2.776, 9.268, 12.487], [2.776, 4.036, 12.487], [7.904, 9.269, 12.487]], "held_atoms": [0, 1, 2, 3, 4, 5, 6, 7, 8, 9, 10, 11, 12, 13, 14, 15, 16, 17, 18, 19, 20, 21, 22, 23, 24, 25, 26, 27], "kicked_atoms": [80], "direction_of_the_kick": [0, 0, 1], "moves_of_over_0.2_Å_by_the_end_of_the_trial_at_12.27_eV": {"O 72": [0.27, 0.04, 0.2], "O 80": [-0.28, -0.45, 5.17], "Zr 84": [0.0, -0.06, 0.31], "Zr 88": [-0.01, 0.1, 0.42], "F 100": [0.01, 0.09, 0.2], "F 101": [0.12, -0.09, 0.23]}}, "run_times": ["r²SCAN relaxation in VASP (104 atoms): 657 s on 32 vCPUs (Intel Xeon).", "single point in VASP (r²SCAN), 6 runs (103 to 104 atoms): 114 to 1,072 s each on 32 vCPUs (AMD EPYC, Intel Xeon).", "single points of a free atom or molecule in VASP, in several spin states (r²SCAN) (1 atoms): 37 s on 16 vCPUs (AMD EPYC).", "a leg of a r²SCAN trajectory in VASP, 6 runs (104 atoms): 3,706 to 5,467 s each on 32 vCPUs (AMD EPYC, Intel Xeon).", "single points in VASP (r²SCAN, r²SCAN+rVV10, PBEsol, RPBE), 2 runs (103 to 104 atoms): 199 to 214 s each on 32 vCPUs (AMD EPYC, Intel Xeon).", "single points of a free atom or molecule in VASP, in several spin states (r²SCAN, r²SCAN+rVV10, PBEsol, RPBE) (1 atoms): 45 s on 16 vCPUs (AMD EPYC).", "r²SCAN single point in VASP, with Bader's charges by critic2 (104 atoms): 147 s on 32 vCPUs (AMD EPYC).", "single points in VASP (r²SCAN, HSE06), 2 runs (103 to 104 atoms): 840 to 850 s each on 32 vCPUs (AMD EPYC).", "single points of a free atom or molecule in VASP, in several spin states (r²SCAN, HSE06) (1 atoms): 55 s on 16 vCPUs (AMD EPYC)."]}